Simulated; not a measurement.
{"formula": "TaMn2B4", "space_group": "Immm", "property": "surface energy and work function", "of": {"face": "(1 1 2)", "termination": "B, with MnB at 0.16 Å beneath it as cut"}, "method": {"name": "r²SCAN on a slab", "program": "dft", "known_error": "In our r²SCAN tests on four faces of Fe and Ni, work functions were 0.25 to 1.0 eV too low, and Fe's mean surface energy matched measurement; other magnets' are untested."}, "notes": ["The slab was started in the crystal's magnetic order, and no other was tried at the face.", "The surface stress is rough: in our test on one face of a metal, it went from 0.8 to 1.9 N/m with the mesh and the thickness.", "The moments are sizes, for each element's outermost atoms, however deep those lie. Each is within a sphere whose radius is about 0.4 of its atom's shortest bond, so a change in that bond at the face changes the value by that alone.", "The slab is bare and stoichiometric. A learned potential (PET-OMat) chose its cut and starting positions, from which r²SCAN relaxed it. A reconstruction may have been missed, and no other thickness was tried.", "The values leave out spin–orbit coupling.", "The remaining notes are on the crystal's structure and ground state.", "r²SCAN can give a metal moments that are too large, or that the real one lacks, and can choose the wrong order."], "structure": {"cell": {"a": 3.022, "b": 3.158, "c": 12.926}, "sites": [["Ta", "2a", 0, 0, 0], ["Mn", "4j", 0.5, 0, 0.1877], ["B", "4i", 0, 0, 0.4289], ["B", "4j", 0.5, 0, 0.3549]], "relaxed_in": "r²SCAN", "starting_structure": "a calculated one from the Materials Project", "slab": {"atoms": 35, "thickness_A": 10.3, "surface_cell": {"a": 4.37, "b": 6.82, "gamma": 90.8}}}, "values": {"surface_energy_J_per_m2": 2.44, "work_function_eV": 4.65, "tensile_surface_stress_averaged_over_directions_N_per_m": 3.5, "outer_atoms_move_out_from_slab_middle_A": {"B": -0.1}, "moment_within_spheres_of_topmost_atoms_μB": {"Mn": 3.0}, "their_moment_within_spheres_in_the_crystal_μB": {"Mn": 2.35}}, "ground_state": {"method": "r²SCAN", "program": "dft", "energy_above_hull_meV_per_atom": 0, "magnetic_order": "ferromagnetic"}, "notes_on_the_results": {"notes": ["The cut breaks 20.1 Mn–B (2.18 to 2.25 Å), 20.1 Ta–B (2.37 to 2.45 Å), 13.4 Mn–Mn (2.72 to 3.02 Å), 6.7 B–B (1.79 Å), 6.7 Ta–Mn (2.86 Å) and 6.7 Ta–Ta (3.02 to 3.16 Å) bonds per nm², for the two new faces together."]}, "run_times": {"this_property": ["The learned potential PET-OMat, first guess at the structure, which DFT may not use (7 atoms): 9 s on 4 vCPUs (Intel Xeon).", "The learned potential PET-OMat, screening and relaxations of candidate slabs, 3 runs (at most 96 atoms): from 20 s (1 face) to 2.0 min (13 faces) on 16 vCPUs (Intel Xeon), summing to 3.1 min.", "r²SCAN relaxation in a fixed cell (35 atoms, 54 k-points, spin-polarised, cell with vacuum, 6 steps): 5 s on one H100 GPU.", "r²SCAN relaxation in a fixed cell (14 atoms, 144 k-points, spin-polarised, cell with vacuum, 5 steps): 56 s on 4 vCPUs (Intel Xeon 6975P-C).", "r²SCAN relaxation in a fixed cell, 2 runs (spin-polarised, cell with vacuum): 1.7 min (56 atoms, 36 k-points, 5 steps) and 2.3 min (28 atoms, 72 k-points, 6 steps) on 16 vCPUs (AMD EPYC).", "r²SCAN single point (35 atoms, 104 k-points, spin-polarised, cell with vacuum): 5 s on one H100 GPU.", "r²SCAN single point, 3 runs (spin-polarised): from 48 s (14 atoms, 324 k-points, cell with vacuum) to 2.6 min (7 atoms, 3,564 k-points) on 4 vCPUs, summing to 6.0 min.", "r²SCAN single point, 4 runs (spin-polarised): from 34 s (7 atoms, 3,168 k-points) to 2.9 min (56 atoms, 90 k-points, cell with vacuum) on 16 vCPUs (AMD EPYC), summing to 6.2 min.", "Together these used 4.0 vCPU-hours and 10 s of an H100.", "These runs were for 4 cuts of its faces together."]}}